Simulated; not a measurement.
{"formula": "Fe3IrSi4", "space_group": "R3", "property": "magnetic moments under pressure", "method": {"name": "r²SCAN, from cells of slightly less and more volume with the shape and atoms relaxed, at 0 K", "program": "dft", "known_error": "In our tests of r²SCAN on three strongly magnetic metals, the net moment's fall with pressure was within 12% of the measured one in two of them, but three times too small in YFe₂, and in 29 crystals whose d ln m/d ln V was 1 or more, another meta-GGA found no magnetic order in half, and typically differed by a factor of two in the rest."}, "notes": ["The values leave out spin–orbit coupling.", "The remaining notes are on the crystal's structure and ground state.", "r²SCAN puts the magnetic metals Cr, Fe and Co too low in energy beside many of their compounds, so one that has been made can seem unstable, most of all where that element is among its competing phases.", "r²SCAN can give a metal moments that are too large, or that the real one lacks, and can choose the wrong order."], "caution": "The crystal's structure or ground state is in some doubt; see the notes after the results.", "structure": {"cell": {"a": 6.402, "c": 7.904}, "sites": [["Fe", "9b", 0.0174, 0.254, 0], ["Ir", "3a", 0, 0, 0.5156], ["Si", "3a", 0, 0, 0.2143], ["Si", "9b", 0.1056, 0.7024, 0.4375]], "relaxed_in": "r²SCAN", "starting_structure": "a calculated one from the Materials Project"}, "values": {"log_moment_slope_with_log_volume": 3.1, "hydrostatic_bulk_modulus_GPa": 195}, "ground_state": {"method": "r²SCAN", "program": "dft", "energy_above_hull_meV_per_atom": 35, "magnetic_order": "antiferromagnetic", "kind_of_order_is_decided_in_this_method": false}, "notes_on_the_results": {"notes": ["With 2% less and more volume (steps of 0.02 in ln V), and the shape and atoms relaxed, in the same magnetic order, the pressure changes by +4.10 and −3.69 GPa, which is a bulk modulus of 195 GPa. Each 1% of volume changes a by 0.35% and c by 0.30%.", "The integral of the spin density's size, which is 0.62 μB per atom, changes by −6.32% when squeezed and by +6.06% when stretched, so d ln m/d ln V is 3.10.", "The remaining notes are on the crystal's structure and ground state.", "The magnetic order is undecided, since the lowest states are too close to rank with confidence.", "In its magnetic order, a distortion strains the crystal by up to 1.1% and shifts atoms by up to 0.04 Å, which is averaged out in the structure that is given."]}, "run_times": {"this_property": ["r²SCAN relaxation in a fixed cell, 9 runs (16 atoms, 448 k-points, spin-polarised): from 81 s (1 step) to 3.1 min (5 steps) on 16 vCPUs, summing to 20 min."]}}